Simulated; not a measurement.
{"step": "Mo((CH3)3CN)2(N(CH3)2)2* → Mo((CH3)3CN)(N(CH3)2)2* + (CH3)3CN*", "covered_by": "Zn*, 25 in the cell, or 14.3 a nm²", "face": "Mo(110)", "about": "Part of a network of reactions for the thermal atomic layer deposition of Mo on itself. The slab was cut from the crystal at rev-vdW-DF2's lattice (a = 3.149 Å), and is 6.7 Å thick, with its lowest 50% of atoms held. In rev-vdW-DF2's tests of this slab with Cl, CO and an adatom, a finer k-mesh than the energies' moved an energy of adsorption by up to 0.03 eV (1.5%), a wider cell (where the site was the same) by 0.02 eV (0.8%), and more held layers by 0.02 eV (0.9%), where the percentages are of those energies' mean size. ", "method": "Plane-wave PAW DFT in our DFT code. rev-vdW-DF2 made the structures and vibrations, from starts that learned potentials proposed, and r²SCAN+rVV10, optB88-vdW and RPBE are single points on those structures. optB88-vdW is close kin to rev-vdW-DF2, so their agreement shows little. RPBE has no dispersion, so it binds large fragments too weakly, to the slab and to each other. A star marks what is adsorbed. Energies are electronic, with no zero-point energy unless they say so. PET-MAD ran with D3 dispersion. The slab is Mo100, with its lowest 50 atoms held, in a cell of 1.75 nm² by 30 Å, with a dipole correction. Its k-mesh is 2×2 shifted for structures and 3×3 for energies, which are extrapolated from a Gaussian smearing of 0.2 eV. Each energy had a search for lower electronic states. rev-vdW-DF2's also tested for a magnet, and the other methods have spin only where it found one. In a bond or a structure the slab's atoms are marked (s) and the layer's (l), and z is from the slab's highest atom under the layer alone. Atoms count as bonded within 1.22 times the sum of their covalent radii plus 0.1 Å, and hollows of different stacking aren't told apart. Wavenumbers are with the slab held still, so by the reduced mass the stretch of a bond to one of its atoms is too low, by up to about half where that atom is much the lighter. The layer is held still too, so the stretch of a heavy atom's bond to one of its light atoms can be several times too low. The layer serves as the surface. Its atoms stay near their places in the lowest arrangement found in which all touch the slab, and none of the slab's moves by over about 1.8 Å. Each energy is taken against that layer alone. Whatever the equation names is added to the whole layer. Whether such a layer would form, or last at a process's temperature, isn't tested here. Each reactant and product is at its lowest found, in a cell of its own with the whole layer. But Mo((CH3)3CN)2(N(CH3)2)2* was sought by landing the free molecule, so a lower form may lie behind a barrier. A path may pass through such a form, and the values still count from the given one.", "the_layer_alone_in_rev-vdW-DF2": {"copies_by_their_bonds": {"Zn to 4 Mo": 25}, "contacts_of_bonding_length_between_copies": {"Zn–Zn": 50}}, "search": "The learned potential PET-MAD began 18 scans and 40 guesses with the bonds half made, and refined the lowest. DFT tried 3 of its lowest paths, and a lower one may exist. Moves between sites are taken to be faster than the step.", "known_errors": ["Against 15 barriers of small molecules on Ru, Rh, Ir and NiAl, derived from measurements (three are those of functionals that match molecular beams, one of them RPBE), the mean absolute error was 0.41 eV (46% of the mean size) in rev-vdW-DF2, 0.50 (55%) in r²SCAN+rVV10, 0.35 (39%) in optB88-vdW and 0.16 (18%) in RPBE. On average rev-vdW-DF2 put the 7 from the gas 0.56 eV (77%) too low, the 5 splittings on the surface 0.29 eV (31%) too low and the 3 recombinations 0.28 eV (22%) too high. In rev-vdW-DF2, 29 differences between them of over 0.2 eV (0.87 on average) were 58% off, and 86% had the right sign. So rev-vdW-DF2 missed our pass mark (0.2 eV and 25%, with differences under 50% off and 85% right in sign). RPBE met it. Trends between faces are barely tested. No measured case had a halogen, a precursor or a large ligand, or was on Mo or a silicide.", "In all 26 whole reactions that were checked against tabulated enthalpies (of metal halides, carbonyls and RuO₄), all four methods put the way from the gaseous precursor to the film too far uphill, by a mean 1.6 to 1.9 eV a molecule (47% to 57% of the mean size). Their spread doesn't show this error, and how it's shared among the steps is unknown.", "That check is of clean faces. Among spectators only two values were checked, water's binding among O on Ru and CO's barrier to burning among O on Rh (with 0.44 of a layer, against the measured 0.5), and the mean absolute error was 0.18 eV (20% of the mean size) in rev-vdW-DF2, 0.33 (37%) in r²SCAN+rVV10, 0.18 (21%) in optB88-vdW and 0.27 (30%) in RPBE. These are too few for a pass.", "A lower arrangement may exist. A fragment that is no step's reactant has seldom had such a start.", "Of 161 random states and tops on covered faces, a search twice as long from another seed found one lower by over 0.1 eV for 29 (18%), by 1.12 eV at most, and only a higher one for 25. It found one for 1 of the 2 that had none.", "In 14 random cases with no spin in the narrower cells, VASP's r²SCAN+rVV10 gave the saddles' heights over their two ends within 0.008 eV of this program's on average (1.0% of their mean size), and 0.04 eV at worst."], "outcome": "The top is a saddle that was converged on DFT's forces, with a negative curvature along its mode. DFT relaxations from its two sides gave the structures before and after it. Those could stop at 0.05 eV/Å, so either may be a shelf and no true minimum.", "top_above_the_reactants_eV": {"covered": {"rev-vdW-DF2": 2.11, "r²SCAN+rVV10": 1.76, "optB88-vdW": 2.09, "RPBE": 2.6, "range": "0.84 eV, 39% of their mean size (0.35 eV without RPBE)"}, "clean": {"rev-vdW-DF2": 0.46, "r²SCAN+rVV10": 0.46, "optB88-vdW": 0.44, "RPBE": 0.21}}, "top_above_the_free_molecule_eV": {"covered": {"rev-vdW-DF2": 0.93, "r²SCAN+rVV10": 0.03, "optB88-vdW": 0.66, "RPBE": 4.14, "range": "4.11 eV, 285% of their mean size (0.90 eV without RPBE)", "signs": "too near zero to tell"}, "clean": {"rev-vdW-DF2": -4.22, "r²SCAN+rVV10": -4.81, "optB88-vdW": -4.24, "RPBE": -0.22}}, "rise_of_the_top_from_the_clean_face_eV": {"rev-vdW-DF2": 5.14, "r²SCAN+rVV10": 4.84, "optB88-vdW": 4.9, "RPBE": 4.36, "range": "0.78 eV, 16% of their mean size (0.30 eV without RPBE)", "signs": "agree"}, "rates": {"about": "By transition-state theory, at kT/h over the highest in free energy of the top and the two sides, with no tunnelling, diffusion or count of equivalent paths. Where two fragments meet, a constant is per site, and is to be multiplied by both coverages. The adsorbate's atoms vibrate harmonically on a rigid slab, with imaginary modes and those under 50 cm⁻¹ raised to that, which understates the entropy of what is loosely bound. They leave out the layer's own vibrations and the entropy of its arrangements. The products apart have no energy here, so no rise to them is counted.", "°C": [200, 300, 400], "forward": {"rev-vdW-DF2_zero_point_change_to_the_top_eV": -0.04, "rev-vdW-DF2_prefactor_over_the_top_at_300_°C_per_s": "3.4e+11", "log10_rate_constant_per_s": {"rev-vdW-DF2": [-10.5, -6.7, -4.0], "r²SCAN+rVV10": [-6.8, -3.6, -1.4], "optB88-vdW": [-10.3, -6.5, -3.8], "RPBE": [-15.7, -11.0, -7.6], "range": [8.9, 7.4, 6.2], "range_without_RPBE": [3.7, 3.1, 2.6]}}, "from_the_gas": {"about": "Of an ideal gas that is trapped at every collision, and then either leaves or takes this step, on 15 sites a nm².", "collisions_per_site_and_s_at_10_Pa": [4500.0, 4100.0, 3700.0], "log10_chance_per_collision": {"rev-vdW-DF2": [-21.1, -19.3, -18.0], "r²SCAN+rVV10": [-11.6, -11.4, -11.3], "optB88-vdW": [-18.3, -17.0, -16.0], "RPBE": [-55.3, -47.5, -42.0], "range": [43.7, 36.1, 30.7], "range_without_RPBE": [9.5, 7.9, 6.7]}}}, "in_rev-vdW-DF2": {"apart": {"Mo((CH3)3CN)2(N(CH3)2)2*": "Mo to 2 Zn; N to 1 Zn (×2)"}, "along_the_path": {"before": {"eV_against_the_top_on_the_structures_mesh": -2.12, "parting_Mo1–N15_Å": 1.78, "bonded": "Mo to 2 Zn; N to 1 Zn (×2)"}, "top": {"eV_against_the_top_on_the_structures_mesh": 0.0, "parting_Mo1–N15_Å": 2.95, "bonded": "Mo to 3 Zn; N to 2 Zn; N to 1 Zn (×2)"}, "after": {"eV_against_the_top_on_the_structures_mesh": -0.7, "parting_Mo1–N15_Å": 4.11, "bonded": "Mo to 4 Zn; N to 3 Zn; N to 1 Zn (×2)"}}, "at_the_top": {"bonds_to_the_slab_Å": {"Mo1–Zn(l)": [2.81, 2.84, 3.08], "N15–Zn(l)": [2.05, 2.07], "N34–Zn(l)": [2.06], "N43–Zn(l)": [2.04]}, "own_bonds_Å": {"C2–C6": 1.54, "C6–C7": 1.54, "C6–C11": 1.53, "C6–N15": 1.5, "C16–C20": 1.54, "C20–C21": 1.54, "C20–C25": 1.54, "Mo1–N29": 1.74, "C20–N29": 1.45, "Mo1–N34": 2.19, "C30–N34": 1.47, "N34–C35": 1.47, "Mo1–N43": 2.26, "C39–N43": 1.47, "N43–C44": 1.47}, "bader_charge_e": -1.11, "bader_charges_e": {"Mo1": 1.42, "C2": 0.02, "C6": 0.35, "C7": -0.0, "C11": 0.01, "N15": -1.15, "C16": 0.03, "C20": 0.38, "C21": 0.03, "C25": 0.03, "N29": -0.98, "C30": 0.3, "N34": -1.1, "C35": 0.3, "C39": 0.31, "N43": -1.09, "C44": 0.3}, "work_function_eV": {"the_layer_alone": 4.58, "with_it": 3.56}, "moment_of_the_cell_μB": 1.14, "wavenumbers_cm-1": "143i 50 55 64 71 75 85 92 101 115 132 133 171 178 188 200 204 217 223 229 238 247 249 259 264 273 282 291 293 307 314 326 341 348 360 364 366 389 401 438 446 470 480 483 491 496 525 550 559 751 788 868 890 894 896 897 899 905 931 933 1002 1005 1006 1008 1008 1010 1059 1062 1094 1099 1108 1112 1122 1131 1178 1180 1183 1185 1186 1192 1197 1330 1333 1339 1342 1362 1366 1369 1373 1391 1394 1396 1401 1407 1410 1416 1420 1421 1426 1428 1431 1433 1434 1437 1442 1444 1445 1449 1450 1464 1464 2805 2813 2841 2841 2890 2906 2910 2913 2924 2928 2929 2946 2948 2953 2956 2972 2976 2980 2981 2993 3004 3012 3014 3015 3016 3022 3028 3028 3031 3035", "structure_Å": "Mo1 0.00 0.00 4.51; C2 -0.56 -3.13 6.15; H3 -0.07 -2.15 6.25; H4 -1.03 -3.38 7.12; H5 0.20 -3.90 5.93; C6 -1.64 -3.08 5.05; C7 -2.23 -4.50 4.98; H8 -2.53 -4.84 5.99; H9 -1.49 -5.22 4.59; H10 -3.13 -4.54 4.35; C11 -2.74 -2.14 5.54; H12 -2.31 -1.15 5.77; H13 -3.21 -2.52 6.46; H14 -3.53 -2.02 4.78; N15 -1.09 -2.63 3.73; C16 1.33 -0.25 8.22; H17 0.82 -1.22 8.14; H18 1.44 -0.01 9.29; H19 2.33 -0.34 7.78; C20 0.51 0.85 7.53; C21 -0.86 0.94 8.23; H22 -1.41 -0.01 8.12; H23 -1.48 1.75 7.80; H24 -0.72 1.15 9.30; C25 1.26 2.20 7.62; H26 1.43 2.46 8.67; H27 2.23 2.13 7.11; H28 0.68 3.00 7.14; N29 0.32 0.52 6.13; C30 2.20 -2.30 4.86; H31 1.46 -3.03 4.51; H32 3.21 -2.66 4.57; H33 2.17 -2.27 5.97; N34 1.95 -0.98 4.29; C35 3.02 -0.11 4.78; H36 2.92 0.92 4.41; H37 3.00 -0.07 5.89; H38 4.02 -0.50 4.49; C39 -1.35 2.76 4.88; H40 -2.11 3.53 4.61; H41 -0.37 3.08 4.51; H42 -1.31 2.72 5.98; N43 -1.73 1.45 4.33; C44 -3.03 1.12 4.93; H45 -3.45 0.20 4.50; H46 -3.76 1.94 4.74; H47 -2.95 0.99 6.03; Zn(l) -1.21 -1.21 2.23; Zn(l) 0.93 1.57 2.37; Zn(l) 1.81 -1.05 2.23; Zn(l) -0.02 -3.71 2.36; Zn(l) -1.83 1.47 2.29"}}, "notes": ["Mo((CH3)3CN)2(N(CH3)2)2* is bound differently on the clean face (Mo to 4 Mo; N to 1 Mo (×4)), so the two faces' values are of unlike states.", "Mo((CH3)3CN)2(N(CH3)2)2* is taken as it lands from the gas, with no full bond from its Mo to the slab. A form with one may be much lower, and may be the one in which it lands on another face.", "In RPBE the reactant lies above the free molecule at this structure, so barriers and rates from that state mean little there."], "run_times": ["a search for a fragment's layers with the learned potential PET-MAD (137 atoms): 2,254 s on 16 vCPUs (AMD EPYC).", "anneals by molecular dynamics, and relaxations with a learned potential, and not DFT (125 atoms): 164 s on one shared H100.", "relaxations with a learned potential, and not DFT (125 atoms): 1 s on one shared H100.", "rev-vdW-DF2 relaxation of a slab in our DFT code (125 atoms): 340 s on 16 vCPUs (Intel Xeon).", "rev-vdW-DF2 single point on a slab in our DFT code, with a search for lower electronic states, 2 runs (125 atoms): 141 to 815 s each on 16 vCPUs (AMD EPYC, Intel Xeon).", "a search for a fragment's poses with the learned potential PET-MAD (172 atoms): 1,450 s on 16 vCPUs (Intel Xeon).", "a search for a step's saddles with the learned potential PET-MAD (172 atoms): 3,216 s on 16 vCPUs (Intel Xeon).", "a run of our DFT code that needed more memory, 2 runs (125 to 172 atoms): 448 to 11,661 s each on 16 vCPUs (Intel Xeon).", "rev-vdW-DF2 search for a saddle and its ends in our DFT code, with the learned potential PET-MAD choosing the steps (172 atoms): 5,176 s on 32 vCPUs (AMD EPYC).", "rev-vdW-DF2 single point on a slab in our DFT code, with a search for lower electronic states, 2 runs (125 to 172 atoms): 588 to 629 s each on 32 vCPUs (AMD EPYC, Intel Xeon).", "r²SCAN+rVV10 single point on a slab in our DFT code, with a search for lower electronic states (125 atoms): 1,490 s on 16 vCPUs (AMD EPYC).", "optB88-vdW single point on a slab in our DFT code, with a search for lower electronic states (125 atoms): 307 s on 16 vCPUs (Intel Xeon).", "RPBE single point on a slab in our DFT code, with a search for lower electronic states (125 atoms): 145 s on 16 vCPUs (AMD EPYC).", "r²SCAN+rVV10 single point on a slab in our DFT code, with a search for lower electronic states (172 atoms): 478 s on 32 vCPUs (AMD EPYC).", "optB88-vdW single point on a slab in our DFT code, with a search for lower electronic states (172 atoms): 528 s on 32 vCPUs (AMD EPYC).", "RPBE single point on a slab in our DFT code, with a search for lower electronic states (172 atoms): 383 s on 32 vCPUs (AMD EPYC).", "rev-vdW-DF2 force constants of an adsorbate by finite differences in our DFT code, 8 runs (172 atoms): 3,627 to 11,784 s each on 16 vCPUs (AMD EPYC, Intel Xeon)."]}